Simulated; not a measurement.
{"formula": "Al2O3", "space_group": "R-3c", "property": "a dopant's or impurity's charge states, levels and formation energy", "of": {"defect": "interstitial Cr"}, "series": ["Guests between the atoms in Al2O3 (R-3c)", "Cr between the atoms in different crystals"], "results": {"r²SCAN": {"method": {"name": "r²SCAN supercell at one k-point, searched from several starting structures in PBEsol, corrected for its size, and set against HSE06's band edges, with the energies of the states that are stable or nearly so from a larger supercell of 190 atoms", "program": "VASP 6.6.1 for the supercells and the alignment of the band edges, and our DFT code for the host's permittivities, gap in HSE06 and competing phases, with our own scripts for the search, the relaxations and the size correction", "known_error": "As it's run here, against 10 measured levels of interstitials (all in Si or Ge), this method was 0.08 eV off on average, or 7% of the gap (18% at worst), where guessing mid-gap is 27% off. Any that it didn't find in the gap (2) count as at its edge. That passed our mark. The tests of the method as it's run here weren't blind: the calculation, and our rules for which values count, were refined after results on those cases had been seen, though nothing was fitted to them. Formation energies were checked only for 8 interstitial 3d metals in Si, and were 0.43 eV (16%) from measured ones on average, and mostly too low.", "formation_energies": "They are VASP's, all lowered by 0.08 eV, which is our DFT code's difference from it on single points at a charge of +2, each with its own elements. That is because VASP's PAW files here are lighter."}, "values": {"host_band_gap_in_HSE06_eV": 8.11, "stable_charges": [4, 3, 2, 1, 0], "further_charges_may_be_stable": true, "transition_levels": [{"charges": "+4/+3", "above_valence_band_eV": 0.86, "below_conduction_band_eV": 7.25}, {"charges": "+3/+2", "above_valence_band_eV": 3.87, "below_conduction_band_eV": 4.24}, {"charges": "+2/+1", "above_valence_band_eV": 5.8, "below_conduction_band_eV": 2.31}, {"charges": "+1/0", "above_valence_band_eV": 7.03, "below_conduction_band_eV": 1.08}], "formation_energy_with_fermi_level_at_valence_band_top_eV": {"+5": -7.38, "+4": -7.79, "+3": -6.93, "+2": -3.06, "+1": 2.74, "0": 9.77}, "formation_energy_with_fermi_level_in_mid_gap_eV": 5.05, "growth_for_these_energies": {"favours_the_defect": "most", "chemical_potentials_from_elements_at_0_K_eV": {"Cr": 0.0}, "in_equilibrium_with": ["elemental Cr"]}, "unpaired_electrons": {"+4": 2, "+3": 3, "+2": 2, "+1": 1, "0": 0}, "capture_of_a_carrier": {"charge_before": 3, "captures": "electron", "zero_phonon_line_eV": 4.24, "relaxation_energy_eV": 2.49, "mean_phonon_energy_meV": null, "huang_rhys_factor": null, "classical_barrier_to_nonradiative_capture_eV": null, "emission_peak_if_radiative_eV": 1.75, "emission_width_at_300_K_eV": null}}, "bader_charges": {"method": "Bader's partition of r²SCAN's density in our DFT code, on VASP's structures and spins, in units of e. They are usually much smaller than formal charges.", "by_the_cell's_charge": {"+4": {"guest": 2.09, "nearest_neighbours": [{"element": "O", "count": 6, "mean_charge": -1.52, "in_the_perfect_crystal": -1.73}]}, "+3": {"guest": 1.86, "nearest_neighbours": [{"element": "O", "count": 6, "mean_charge": -1.61, "in_the_perfect_crystal": -1.73}]}, "+2": {"guest": 1.19, "nearest_neighbours": [{"element": "Al", "count": 2, "mean_charge": 2.57, "in_the_perfect_crystal": 2.6}, {"element": "O", "count": 6, "mean_charge": -1.65, "in_the_perfect_crystal": -1.73}]}, "+1": {"guest": 0.67, "nearest_neighbours": [{"element": "Al", "count": 2, "mean_charge": 2.56, "in_the_perfect_crystal": 2.6}, {"element": "O", "count": 6, "mean_charge": -1.69, "in_the_perfect_crystal": -1.73}]}, "0": {"guest": 0.12, "nearest_neighbours": [{"element": "Al", "count": 2, "mean_charge": 2.53, "in_the_perfect_crystal": 2.6}, {"element": "O", "count": 6, "mean_charge": -1.72, "in_the_perfect_crystal": -1.73}]}}}, "second_code": {"method": "Our DFT code repeated the stable states in r²SCAN as single points on VASP's structures and spins, with its own PAW files and its own energies of the elements. It then searched each for a lower electronic state, with the spin free and the atoms held. The structures, the band edges, any change in a larger supercell and any hydrogen-like estimate are taken from the first calculation, so those aren't checked.", "levels_above_valence_band": {"(+4/+3)": {"VASP_eV": 0.86, "dft_eV": 0.9, "difference_as_percent_of_the_gap": 0.4}, "(+3/+2)": {"VASP_eV": 3.87, "dft_eV": 3.92, "difference_as_percent_of_the_gap": 0.7}, "(+2/+1)": {"VASP_eV": 5.8, "dft_eV": 5.84, "difference_as_percent_of_the_gap": 0.5}, "(+1/0)": {"VASP_eV": 7.03, "dft_eV": 7.08, "difference_as_percent_of_the_gap": 0.6}}, "formation_energy_from_the_elements_in_mid_gap": {"VASP_eV": 5.13, "dft_eV": 5.05, "difference_as_percent": -1.6}, "search_by_charge": {"+4": "It found no state more than 0.05 eV lower.", "+3": "It found no state more than 0.05 eV lower.", "+2": "It found no state more than 0.05 eV lower.", "+1": "It found no state more than 0.05 eV lower.", "0": "It found no state more than 0.05 eV lower."}}, "g0w0": {"method": "Our DFT code ran G₀W₀ from r²SCAN, without spin–orbit coupling, on the host's own cell, with a k-mesh of 3×3×3, and on the defect's closed shells, with the supercell's 80 sites and one k-point. A closed shell's quasiparticle gives the level with the atoms held, and our own code corrects that for the cell's size, taking its charge as a point. VASP's energy of the relaxation that follows is added where an electron leaves, and subtracted where one arrives. A level that takes several electrons at once is the mean of its steps. These levels weren't converged in the cell's size or checked against measurements, and a d or f level can depend strongly on the functional from which G₀W₀ starts.", "host's_gap_eV": 9.68, "levels": {"(+1/0)": {"r²SCAN's_level_as_percent_of_HSE06's_gap": 87, "G₀W₀'s_level_above_its_valence_band_eV": 7.92, "as_percent_of_its_gap": 82, "steps": [{"from_charge": 0, "to_charge": 1, "G₀W₀'s_level_with_the_atoms_held_eV": 6.75, "r²SCAN's_relaxation_energy_eV": 1.22, "change_in_a_larger_supercell_eV": -0.04}]}}}}, "HSE06": {"method": {"name": "HSE06 supercell at one k-point, with the atoms relaxed from where r²SCAN left them after a search in PBEsol, and also from where the other hybrid did, and corrected for its size, with r²SCAN's changes of energy in a larger supercell of 190 atoms", "program": "Our DFT code, after the semilocal runs in VASP 6.6.1, with our own scripts for the search, the relaxations and the size correction", "known_error": "As it's run here, against 9 measured levels of interstitials (all in Si or Ge), this method was 0.13 eV off on average, or 12% of the gap (28% at worst), where guessing mid-gap is 26% off. Any that it didn't find in the gap (2) count as at its edge. That missed our pass mark, since it lacked over a fifth of the levels. It gave no value for 1 more. The tests of the method as it's run here weren't blind: the calculation, and our rules for which values count, were refined after results on those cases had been seen, though nothing was fitted to them."}, "values": {"host_band_gap_eV": 8.12, "stable_charges": [4, 3, 2, 1, 0], "further_charges_may_be_stable": true, "transition_levels": [{"charges": "+4/+3", "above_valence_band_eV": 0.39, "below_conduction_band_eV": 7.73}, {"charges": "+3/+2", "above_valence_band_eV": 3.74, "below_conduction_band_eV": 4.38}, {"charges": "+2/+1", "above_valence_band_eV": 5.72, "below_conduction_band_eV": 2.4}, {"charges": "+1/0", "above_valence_band_eV": 7.06, "below_conduction_band_eV": 1.06}], "capture_of_a_carrier": {"charge_before": 3, "captures": "electron", "zero_phonon_line_eV": 4.38, "relaxation_energy_eV": 2.34, "mean_phonon_energy_meV": null, "huang_rhys_factor": null, "classical_barrier_to_nonradiative_capture_eV": null, "emission_peak_if_radiative_eV": 2.04, "emission_width_at_300_K_eV": null}}}, "DD-RSH-CAM": {"method": {"name": "DD-RSH-CAM supercell at one k-point, with the atoms relaxed from where r²SCAN left them after a search in PBEsol, and corrected for its size, with r²SCAN's changes of energy in a larger supercell of 190 atoms", "program": "Our DFT code, after the semilocal runs in VASP 6.6.1, with our own scripts for the search, the relaxations and the size correction", "known_error": "As it's run here, against 9 measured levels of interstitials (all in Si or Ge), this method was 0.23 eV off on average, or 20% of the gap (54% at worst), and mostly too high, where guessing mid-gap is 26% off. Any that it didn't find in the gap (2) count as at its edge. That missed our pass mark, since it lacked over a fifth of the levels. It gave no value for 1 more. The tests of the method as it's run here weren't blind: the calculation, and our rules for which values count, were refined after results on those cases had been seen, though nothing was fitted to them."}, "values": {"host_band_gap_eV": 9.99, "stable_charges": [4, 3, 2, 1, 0], "further_charges_may_be_stable": true, "transition_levels": [{"charges": "+4/+3", "above_valence_band_eV": 0.82, "below_conduction_band_eV": 9.17}, {"charges": "+3/+2", "above_valence_band_eV": 5.55, "below_conduction_band_eV": 4.44}, {"charges": "+2/+1", "above_valence_band_eV": 7.46, "below_conduction_band_eV": 2.53}, {"charges": "+1/0", "above_valence_band_eV": 8.95, "below_conduction_band_eV": 1.04}], "capture_of_a_carrier": {"charge_before": 2, "captures": "hole", "zero_phonon_line_eV": 5.55, "relaxation_energy_eV": 2.1, "mean_phonon_energy_meV": null, "huang_rhys_factor": null, "classical_barrier_to_nonradiative_capture_eV": null, "emission_peak_if_radiative_eV": 3.45, "emission_width_at_300_K_eV": 0.98}}}}, "agreement": "The functionals r²SCAN, HSE06 and DD-RSH-CAM agree that this defect can turn positive (a donor level), and that it is stable at a charge of +4, +3, +2, +1 and 0. A level counts here however deep it is, and needn't dope the crystal. Further charges may be stable in each. Of the levels that can be compared, (+3/+2) differs most: r²SCAN, HSE06 and DD-RSH-CAM put it 48%, 46% and 56% of the way up their gaps, and differ by 10% of the gap. These results aren't independent: the hybrids start from r²SCAN's structures and spins, or from each other's, and try no other charge, and r²SCAN takes HSE06's band edges.", "formation_energy_from_the_elements_in_mid_gap": {"about": "The guest comes from its element at 0 K, and any atom that it replaces returns to its own, so no compound limits their chemical potentials. The Fermi level is in the middle of HSE06's gap, and each method has its own lowest charge there. The elements have r²SCAN's structures and magnetic orders in each method, but for weak moments and moves worth under 0.05 eV, and any change that r²SCAN found in a larger supercell is added in each. Unless it's noted otherwise, the r²SCAN and rev-vdW-DF2 values are VASP's, shifted by our DFT code's difference from it on single points in r²SCAN. The HSE06 value comes from the same code and supercells as its levels, with no dispersion forces. The rev-vdW-DF2 value comes from single points in VASP on r²SCAN's structures and spins, at each charge within 0.5 eV of the lowest in r²SCAN. HSE06's and rev-vdW-DF2's formation energies haven't been checked against measurements. HSE06's value rests on elemental Cr, and a hybrid is poorly suited to a magnetic metal.", "r²SCAN": {"program": "VASP, shifted towards our DFT code", "charge": 2, "energy_eV": 5.05}, "HSE06": {"program": "our DFT code", "charge": 2, "energy_eV": 4.77, "by_charge_with_fermi_level_at_valence_band_top_eV": {"+4": -7.49, "+3": -7.1, "+2": -3.35, "+1": 2.36, "0": 9.42}}, "rev-vdW-DF2": {"program": "VASP, shifted towards our DFT code", "charge": 2, "energy_eV": 5.51}, "agreement": {"on_the_sign": "they agree", "spread_eV": 0.74, "spread_as_percent_of_the_mean_size": 14}}, "explaining_quantities": {"about": "These are for the first supercell, and the charges that came out stable, except those whose energy is only an estimate. Each functional relaxes from the last one's structure, and stops once it's predicted to gain under 8 meV more (16 in r²SCAN, after its first step), so distances may be a few hundredths of an Å off its own minimum, or still the last one's. One k-point can split bonds that should be equal, by as much as 6% for a soft centre in a narrow gap, and so a splitting of that size doesn't show a real distortion. A guest's move off its site may be false too. Orbitals are Kohn–Sham ones at the supercell's one k-point, which misses the band edges, and count from that functional's own valence-band top with no correction for the cell's charge, so they aren't transition levels. The nearest atoms needn't all be bonded.", "host_band_edges_on_r²SCAN's_structure_with_the_mean_potentials_aligned": {"r²SCAN": {"valence_band_top_eV": 0.0, "conduction_band_bottom_eV": 7.15}, "HSE06": {"valence_band_top_eV": -0.88, "conduction_band_bottom_eV": 7.23}}, "host_static_permittivity_in_r²SCAN_principal_values": [9.4, 9.4, 11.4], "r²SCAN": {"moments_and_shares": "within VASP's atomic spheres", "by_charge": {"+4": {"nearest_atoms_Å": {"O": [1.77, 1.84, 1.93, 1.94, 1.98, 2.1]}, "largest_move_of_a_host_atom_Å": 2.77, "the_cell's_moment_μB": 2, "moment_on_the_guest_μB": 1.87, "highest_filled_orbital": {"eV": 0.25, "percent_on_the_guest": 62}, "lowest_empty_orbital": {"eV": 1.27, "percent_on_the_guest": 75}}, "+3": {"nearest_atoms_Å": {"O": [1.9, 1.93, 1.95, 1.99, 1.99, 2.07]}, "largest_move_of_a_host_atom_Å": 2.78, "the_cell's_moment_μB": 3, "moment_on_the_guest_μB": 2.62, "highest_filled_orbital": {"eV": 1.3, "percent_on_the_guest": 79}, "lowest_empty_orbital": {"eV": 4.95, "percent_on_the_guest": 78}}, "+2": {"nearest_atoms_Å": {"O": [1.98, 1.98, 1.98, 1.98, 1.98, 1.98], "Al": [2.22, 2.22]}, "largest_move_of_a_host_atom_Å": 0.3, "the_cell's_moment_μB": 2, "moment_on_the_guest_μB": 1.72, "highest_filled_orbital": {"eV": 3.41, "percent_on_the_guest": 79}, "lowest_empty_orbital": {"eV": 5.47, "percent_on_the_guest": 91}}, "+1": {"nearest_atoms_Å": {"O": [2.04, 2.04, 2.05, 2.05, 2.05, 2.05], "Al": [2.18, 2.18]}, "largest_move_of_a_host_atom_Å": 0.26, "the_cell's_moment_μB": 1, "moment_on_the_guest_μB": 0.83, "highest_filled_orbital": {"eV": 5.47, "percent_on_the_guest": 91}, "lowest_empty_orbital": {"eV": 6.56, "percent_on_the_guest": 90}}, "0": {"nearest_atoms_Å": {"O": [2.11, 2.11, 2.11, 2.11, 2.11, 2.11], "Al": [2.13, 2.13]}, "largest_move_of_a_host_atom_Å": 0.21, "the_cell's_moment_μB": 0, "highest_filled_orbital": {"eV": 6.16, "percent_on_the_guest": 90}, "lowest_empty_orbital": {"eV": 8.01, "percent_on_the_guest": 3}}}}, "HSE06": {"moments_and_shares": "Hirshfeld's and Voronoi's, in our DFT code", "by_charge": {"+4": {"nearest_atoms_Å": {"O": [1.75, 1.83, 1.91, 1.92, 1.97, 2.08]}, "largest_move_of_a_host_atom_Å": 2.77, "the_cell's_moment_μB": 2, "moment_on_the_guest_μB": 1.88, "highest_filled_orbital": {"eV": -0.22, "percent_on_the_guest": 21}, "lowest_empty_orbital": {"eV": 2.77, "percent_on_the_guest": 70}}, "+3": {"nearest_atoms_Å": {"O": [1.9, 1.93, 1.94, 1.98, 1.98, 2.06]}, "largest_move_of_a_host_atom_Å": 2.78, "the_cell's_moment_μB": 3, "moment_on_the_guest_μB": 2.7, "highest_filled_orbital": {"eV": 0.68, "percent_on_the_guest": 62}, "lowest_empty_orbital": {"eV": 6.52, "percent_on_the_guest": 71}}, "+2": {"nearest_atoms_Å": {"O": [1.98, 1.98, 1.98, 1.98, 1.98, 1.98], "Al": [2.23, 2.23]}, "largest_move_of_a_host_atom_Å": 0.31, "the_cell's_moment_μB": 2, "moment_on_the_guest_μB": 1.74, "highest_filled_orbital": {"eV": 3.21, "percent_on_the_guest": 69}, "lowest_empty_orbital": {"eV": 7.36, "percent_on_the_guest": 74}}, "+1": {"nearest_atoms_Å": {"O": [2.04, 2.04, 2.04, 2.04, 2.05, 2.05], "Al": [2.19, 2.19]}, "largest_move_of_a_host_atom_Å": 0.27, "the_cell's_moment_μB": 1, "moment_on_the_guest_μB": 0.85, "highest_filled_orbital": {"eV": 5.22, "percent_on_the_guest": 78}, "lowest_empty_orbital": {"eV": 8.46, "percent_on_the_guest": 69}}, "0": {"nearest_atoms_Å": {"O": [2.1, 2.1, 2.1, 2.1, 2.1, 2.1], "Al": [2.14, 2.14]}, "largest_move_of_a_host_atom_Å": 0.22, "the_cell's_moment_μB": 0, "highest_filled_orbital": {"eV": 6.12, "percent_on_the_guest": 75}, "lowest_empty_orbital": {"eV": 9.01, "percent_on_the_guest": 2}}}}, "DD-RSH-CAM": {"moments_and_shares": "Hirshfeld's and Voronoi's, in our DFT code", "by_charge": {"+4": {"nearest_atoms_Å": {"O": [1.76, 1.83, 1.91, 1.91, 1.95, 2.07]}, "largest_move_of_a_host_atom_Å": 2.77, "the_cell's_moment_μB": 2, "moment_on_the_guest_μB": 1.94, "highest_filled_orbital": {"eV": -0.32, "percent_on_the_guest": 0}, "lowest_empty_orbital": {"eV": 5.12, "percent_on_the_guest": 73}}, "+3": {"nearest_atoms_Å": {"O": [1.91, 1.93, 1.94, 1.98, 1.98, 2.05]}, "largest_move_of_a_host_atom_Å": 2.78, "the_cell's_moment_μB": 3, "moment_on_the_guest_μB": 2.75, "highest_filled_orbital": {"eV": -0.2, "percent_on_the_guest": 15}, "lowest_empty_orbital": {"eV": 9.41, "percent_on_the_guest": 72}}, "+2": {"nearest_atoms_Å": {"O": [1.97, 1.97, 1.97, 1.97, 1.97, 1.97], "Al": [2.24, 2.24]}, "largest_move_of_a_host_atom_Å": 0.31, "the_cell's_moment_μB": 2, "moment_on_the_guest_μB": 1.79, "highest_filled_orbital": {"eV": 3.21, "percent_on_the_guest": 70}, "lowest_empty_orbital": {"eV": 10.58, "percent_on_the_guest": 67}}, "+1": {"nearest_atoms_Å": {"O": [2.04, 2.04, 2.04, 2.04, 2.04, 2.04], "Al": [2.19, 2.19]}, "largest_move_of_a_host_atom_Å": 0.27, "the_cell's_moment_μB": 1, "moment_on_the_guest_μB": 0.87, "highest_filled_orbital": {"eV": 5.09, "percent_on_the_guest": 79}, "lowest_empty_orbital": {"eV": 10.9, "percent_on_the_guest": 2}}, "0": {"nearest_atoms_Å": {"O": [2.1, 2.1, 2.1, 2.1, 2.1, 2.1], "Al": [2.14, 2.14]}, "largest_move_of_a_host_atom_Å": 0.22, "the_cell's_moment_μB": 0, "highest_filled_orbital": {"eV": 6.28, "percent_on_the_guest": 77}, "lowest_empty_orbital": {"eV": 10.98, "percent_on_the_guest": 2}}}}}, "structure": {"host": {"relaxed_in": "r²SCAN", "relaxed_by": "our DFT code", "cell": {"a": 4.759, "c": 12.996}, "sites": [["Al", "12c", 0, 0, 0.1481], ["O", "18e", 0.3064, 0, 0.25]], "starting_structure": "a measured one from the Crystallography Open Database"}, "defect_in_r²SCAN": {"supercell_vectors_Å": [[-4.759, -8.244, 0.0], [-9.519, 0.0, 0.0], [-4.759, -2.748, -8.664]], "the_16_nearest_atoms_from_the_guest_by_charge_Å": {"+4": [["O", -0.75, 1.38, 0.81], ["O", 1.64, -0.22, 0.82], ["O", 0.73, 1.19, -1.34], ["O", -1.42, -0.13, -1.31], ["O", -0.82, -1.58, 0.86], ["O", 0.73, -1.48, -1.29], ["Al", 0.01, -0.07, -2.72], ["Al", 0.02, 2.71, -0.5], ["Al", 0.01, -2.85, -0.22], ["Al", -2.47, -1.45, -0.48], ["Al", 2.48, -1.45, -0.52], ["O", 1.43, 2.63, 0.85], ["O", -3.08, -0.22, 0.84], ["Al", 2.39, 1.32, 1.7], ["Al", -2.4, 1.28, 1.71], ["O", 1.53, -2.78, 0.84]], "+3": [["O", -0.77, 1.51, 0.87], ["O", 1.71, -0.2, 0.87], ["O", 0.72, 1.23, -1.34], ["O", -0.84, -1.57, 0.88], ["O", -1.48, -0.08, -1.33], ["O", 0.72, -1.46, -1.28], ["Al", -0.02, -0.02, -2.68], ["Al", -0.01, 2.71, -0.46], ["Al", -0.01, -2.82, -0.21], ["Al", 2.46, -1.39, -0.47], ["Al", -2.47, -1.39, -0.49], ["O", 1.44, 2.67, 0.86], ["O", -3.08, -0.18, 0.85], ["Al", 2.38, 1.33, 1.71], ["Al", -2.38, 1.33, 1.7], ["O", 1.51, -2.75, 0.85]], "+2": [["O", -0.89, -1.4, -1.09], ["O", 0.89, 1.4, 1.09], ["O", 1.66, -0.08, -1.08], ["O", -0.77, 1.47, -1.09], ["O", 0.77, -1.47, 1.08], ["O", -1.66, 0.07, 1.08], ["Al", 0.0, 0.0, 2.22], ["Al", -0.01, 0.0, -2.22], ["Al", 2.45, -1.41, 0.25], ["Al", 2.44, 1.42, -0.25], ["Al", 0.01, -2.83, -0.25], ["Al", -0.01, 2.83, 0.25], ["Al", -2.46, 1.41, -0.25], ["Al", -2.45, -1.42, 0.25], ["O", 1.44, 2.74, -1.08], ["O", -1.44, -2.74, 1.08]], "+1": [["O", -0.93, -1.44, -1.1], ["O", 0.93, 1.44, 1.1], ["O", -0.78, 1.53, -1.11], ["O", 0.78, -1.53, 1.11], ["O", 1.72, -0.09, -1.11], ["O", -1.72, 0.09, 1.11], ["Al", 0.01, 0.01, -2.18], ["Al", -0.01, -0.01, 2.18], ["Al", 2.42, 1.41, -0.25], ["Al", -2.42, -1.41, 0.25], ["Al", 2.43, -1.4, 0.24], ["Al", -2.43, 1.4, -0.24], ["Al", -0.01, 2.81, 0.24], ["Al", 0.01, -2.81, -0.24], ["O", 3.1, 0.12, 1.08], ["O", -3.1, -0.12, -1.08]], "0": [["O", 0.98, 1.49, 1.12], ["O", 1.78, -0.11, -1.12], ["O", -0.98, -1.49, -1.12], ["O", -1.79, 0.11, 1.11], ["O", -0.8, 1.59, -1.12], ["O", 0.8, -1.6, 1.11], ["Al", 0.0, 0.0, 2.13], ["Al", 0.0, 0.0, -2.13], ["Al", 2.4, 1.4, -0.24], ["Al", -0.01, 2.77, 0.24], ["Al", -2.4, -1.4, 0.24], ["Al", 0.01, -2.77, -0.25], ["Al", 2.41, -1.38, 0.24], ["Al", -2.41, 1.38, -0.24], ["O", 3.11, 0.12, 1.09], ["O", 1.45, 2.75, -1.09]]}}}, "notes": {"on all the methods": ["Charges from +6 to 0 were calculated, in a supercell of 80 atoms whose images lie 9.5 Å apart. There, at one mean-value k-point, away from Γ, VASP relaxed 100 defect structures with PBEsol, and then, with r²SCAN, the best at each charge that the defect held. A relaxation stops, often at its first step in the second functional, once it is predicted to gain under 4 meV more in the first or 8 meV in the second (16 after its first step), and that gain is counted. One that runs out of steps may have up to 50 meV left. The size correction (after Kumagai and Oba) uses a static permittivity of 9.4 to 11.4 by axis. Of the structures in PBEsol, 52 began from random places, at charges of +4, +3, +2, +1 and 0. Where PBEsol left other forms near the best there, the lowest few were relaxed in r²SCAN too. Last, six in PBEsol began from the best structure of a nearby charge. That stage, with its finds carried to nearby charges, lowered the first supercell's own state by 1.39 eV at +5, 0.93 eV at +4 and 0.35 eV at +3.", "Only its likeliest places and some random ones were calculated, so a lower one may have been missed.", "A guest that takes a host atom's site, and leaves that atom between the others, can count as this defect too, but the search often misses such forms. The values aren't compared with those of the two as separate defects, which may cost less.", "At a charge of +4 and +3 it has in effect taken one Al's site in the first supercell, so the atom without a site is the host's.", "Only the nearest neighbours are listed, so longer bonds may be left out.", "Every value leaves out spin–orbit coupling, which in r²SCAN hardly changes the host's gap.", "The host was relaxed with its symmetry kept. On a coarser k-mesh that both codes took, VASP's gap with the supercell's PAW files differs from our DFT code's in HSE06 by −0.025 eV (−0.3%), and in DD-RSH-CAM by −0.117 eV (−1.2%). The conduction-band bottom is set by our DFT code's gap, so depths below it from VASP's cells would change by as much against VASP's own.", "DD-RSH-CAM's share of exact exchange comes from the electronic permittivity in r²SCAN, and wasn't made self-consistent. Fitted to the screening in the random-phase approximation on r²SCAN's bands, its inverse range is 1.56 Å⁻¹.", "The search can still miss a lower structure. In 91 settled defects of a random sample, twelve further random starting structures at each charge that they held lowered the least energy at some Fermi level by over 0.1 eV in 11, in r²SCAN's first supercell. The median of those falls was 0.4 eV (17% of the gap), and the largest 1.9 eV. Counting unstable charges too, 27 of 424 states fell by over 0.1 eV. This record's values include no such further random structures.", "At a charge of +3, the stage with random starts replaced the search's earlier state, for a gain of under 0.5 eV. That earlier state didn't go on to any larger supercell or hybrid, where it could be the lower. ", "To scale any error here, 0.1 eV is 1.2% of this crystal's gap in HSE06. The tests and other runs of ours that the methods' notes cite mostly used earlier builds of the programs."], "on r²SCAN": ["Aligned by the mean electrostatic potential, HSE06's valence-band top lies 0.88 eV below r²SCAN's, and its conduction-band bottom 0.07 eV above r²SCAN's, whose gap is 7.15 eV with the supercell's settings. Unless it is said below, a deep level stays put while those edges move, so its depth changes by that edge's shift.", "With r²SCAN, VASP also relaxed the states that are stable or nearly so in a larger supercell, of 190 atoms whose images lie 12.7 Å apart, and corrected them likewise. That changed their energies by −0.14 eV at +4, −0.01 eV at +3, −0.04 eV at +2, −0.02 eV at +1 and −0.06 eV at 0. The results include those changes, while the structures and the relaxation that follows a capture are the first cell's. Any other charge takes the change of the nearest one that was repeated. Counting from the valence-band top, the first cell alone gave (+4/+3) at 0.72 eV; (+3/+2) at 3.90 eV; (+2/+1) at 5.78 eV; (+1/0) at 7.07 eV. A still larger cell might move (+4/+3) by up to as much again, either way.", "At a charge of +4, with two unpaired electrons and 92% of the atoms' spin on one Cr, it has 6 O at 1.77 to 2.10 Å, and one Al atom has moved 2.8 Å away from it. At a charge of +3, with three unpaired electrons and 97% of the atoms' spin on one Cr, it has 6 O at 1.90 to 2.07 Å, and one Al atom has moved 2.8 Å away from it. At a charge of +2, with two unpaired electrons and 95% of the atoms' spin on one Cr, it has 6 O at 1.98 Å and 2 Al at 2.22 Å. At a charge of +1, with one unpaired electron and 94% of the atoms' spin on one Cr, it has 6 O at 2.05 Å and 2 Al at 2.18 Å. At a charge of 0, it has 6 O at 2.11 Å and 2 Al at 2.13 Å.", "At a charge of +3 the defect can capture an electron from the conduction-band bottom, which frees 4.24 eV. The atoms then rearrange, by 20.3 amu^½ Å in mass-weighted distance, and give 2.49 eV to phonons, so the emission peaks at 1.75 eV. Of that relaxation, 0.36 eV is the correction for the cell's size, mostly for the ions' polarisation beyond it. The motion and its forces are only those within the cell. An atom moves by 1.5 Å or more, even to the nearest copy of the final structure. Any error in HSE06's gap passes into these energies. So this capture's relaxation probably includes a step from one well to another, which one pair of parabolas doesn't describe, and no phonon energy, Huang–Rhys factor, barrier or width is given. This isn't the light of a transition within Cr's own d or f shells, which wasn't calculated. In our tests of an earlier version of this method in GaN, emission peaks were 0.15 to 0.9 eV too low, or 4 to 26% of its gap. The guest has a host atom's site at a charge of +3 but not at +2, so the zero-phonon line and any relaxation energy include that rearrangement, which a capture may not bring about.", "Where Cr has a partly filled d or f shell, its levels are less sure, since r²SCAN misplaces such a shell. No run was made at a negative charge, since the search stops where PBEsol shows no level of the defect's own for more electrons, so such a state isn't ruled out.", "No formation energy is given at a charge of +6, where the spin that lay lowest in PBEsol had some of its charge in a band, so that the one that was kept may be an excited state.", "With the Fermi level less than 2.31 eV above the valence-band top its energy is below zero, so it would form until it had pushed the Fermi level back.", "At a charge of +5, where it isn't stable, the last carriers may be the band's own, which only so small a cell holds near the defect. The size correction reaches 6.5 eV in the first supercell, so the energy at a charge of +5, +4 and +3 is less sure. The level (+4/+3) lies inside r²SCAN's own valence band, and would leave the gap if it moved with that edge to HSE06's. By this method, the last hole at a charge of +4 is bound hardly more deeply, if at all, than one that traps itself in the perfect crystal, which gains 0.80 eV with its self-interaction avoided. So it may belong or pass to the host, and that charge may not be stable. HSE06 often makes so wide a gap too narrow, by a few tenths of an eV or, in the widest, by over 2 eV, so levels may lie further from one edge or both than is given, and one just inside the true gap may be missed. The edges' error also passes into the formation energies of charged states, and of those with a shallow or localised carrier.", "The chemical potentials rest on energies at 0 K in r²SCAN, by our DFT code, of the elements, the host and any competing phases, each relaxed within its symmetry and searched for lower magnetic states in small cells. Those phases were picked from lists of known and predicted crystals by earlier calculations and learned potentials' estimates, so one may have been missed. Unmeasured cells that seem to be only the host with a little of the guest weren't counted."], "on HSE06": ["Our DFT code then relaxed the perfect cell and ten of the defect's structures in HSE06, on the same lattice. The perfect cell's atoms hardly moved. The valence-band top and the gap of 8.12 eV are HSE06's by our DFT code for the crystal's own cell, whose atoms were relaxed likewise, but on a k-mesh and with its symmetry kept. That widened the gap by 0.01 eV.", "At each structure's end our DFT code searched for a lower electronic state, with the net spin free. The atoms were held in that search, so it can miss a state that is lower only once they have moved. For the states that count it found none more than 0.03 eV lower.", "At a charge of +5 the defect was also relaxed from the structure and spin that it has in DD-RSH-CAM, which gave no clearly lower state that it holds tightly.", "With r²SCAN, VASP also relaxed the states that are stable or nearly so in a larger supercell, of 190 atoms whose images lie 12.7 Å apart, and corrected them likewise. That changed their energies by −0.14 eV at +4, −0.01 eV at +3, −0.04 eV at +2, −0.02 eV at +1 and −0.06 eV at 0. HSE06 wasn't run in that cell, and its energies at those charges are given the same changes. A still larger cell might move a level by up to as much again, either way. Any other charge takes the change of the nearest one that was repeated.", "As the Fermi level rises through the gap, the defect's charge goes from +4 to +3, then +2, then +1, then 0. (+4/+3) lies 0.39 eV above the valence-band top and 7.73 eV below the conduction-band bottom. (+3/+2) lies 3.74 eV above the valence-band top and 4.38 eV below the conduction-band bottom. (+2/+1) lies 5.72 eV above the valence-band top and 2.40 eV below the conduction-band bottom. (+1/0) lies 7.06 eV above the valence-band top and 1.06 eV below the conduction-band bottom. No negative state was found to be stable in the gap.", "Counting from the valence-band top, the study from r²SCAN's energies, in HSE06's gap of 8.11 eV on r²SCAN's structure, has (+4/+3) at 0.86 eV; (+3/+2) at 3.87 eV; (+2/+1) at 5.80 eV; (+1/0) at 7.03 eV.", "At a charge of +4, with two unpaired electrons and 91% of the atoms' spin on one Cr, it has 6 O at 1.75 to 2.08 Å, and one Al atom has moved 2.8 Å away from it. At a charge of +3, with three unpaired electrons and 90% of the atoms' spin on one Cr, it has 6 O at 1.90 to 2.06 Å, and one Al atom has moved 2.8 Å away from it. At a charge of +2, with two unpaired electrons and 87% of the atoms' spin on one Cr, it has 6 O at 1.98 Å and 2 Al at 2.23 Å. At a charge of +1, with one unpaired electron and 86% of the atoms' spin on one Cr, it has 6 O at 2.04 Å and 2 Al at 2.19 Å. At a charge of 0, it has 6 O at 2.10 Å and 2 Al at 2.14 Å.", "The defect's own relaxation in HSE06 gained 0.08 eV at +6, 0.06 eV at +5, 0.02 eV at +4, 0.01 eV at +3, 0.01 eV at +2, 0.01 eV at +1 and 0.01 eV at 0.", "At a charge of +3 the defect can capture an electron from the conduction-band bottom, which frees 4.38 eV. The atoms then rearrange, by 20.4 amu^½ Å in mass-weighted distance, and give 2.34 eV to phonons, so the emission peaks at 2.04 eV. Of that relaxation, 0.36 eV is the correction for the cell's size, mostly for the ions' polarisation beyond it. The motion and its forces are only those within the cell. An atom moves by 1.5 Å or more, even to the nearest copy of the final structure. Any error in HSE06's gap passes into these energies. So this capture's relaxation probably includes a step from one well to another, which one pair of parabolas doesn't describe, and no phonon energy, Huang–Rhys factor, barrier or width is given. This isn't the light of a transition within Cr's own d or f shells, which wasn't calculated. This hybrid's light, as it's calculated here, wasn't checked against measurement. The guest has a host atom's site at a charge of +3 but not at +2, so the zero-phonon line and any relaxation energy include that rearrangement, which a capture may not bring about.", "Where Cr has a partly filled d or f shell, its levels are less sure, since its starting structures and spins come from semilocal functionals, and a hybrid too can misplace such a shell. No run was made at a negative charge, since the search stops where PBEsol shows no level of the defect's own for more electrons, so such a state isn't ruled out.", "In the study in r²SCAN, the last hole at a charge of +4 is bound hardly more deeply, if at all, than one that traps itself in the perfect crystal, which gains 0.80 eV with its self-interaction avoided. So it may belong or pass to the host, and that charge may not be stable. HSE06 often makes so wide a gap too narrow, by a few tenths of an eV or, in the widest, by over 2 eV, so levels may lie further from one edge or both than is given, and one just inside the true gap may be missed."], "on DD-RSH-CAM": ["Our DFT code then relaxed the perfect cell and nine of the defect's structures in DD-RSH-CAM, on the same lattice. The perfect cell's atoms hardly moved. The valence-band top and the gap of 9.99 eV are DD-RSH-CAM's by our DFT code for the crystal's own cell, whose atoms were relaxed likewise, but on a k-mesh and with its symmetry kept. That widened the gap by 0.01 eV. DD-RSH-CAM's share of exact exchange falls from 100% at short range to 32% at long range, which is the inverse of the crystal's electronic permittivity, and is half way between at 0.3 Å.", "At each structure's end our DFT code searched for a lower electronic state, with the net spin free. The atoms were held in that search, so it can miss a state that is lower only once they have moved. For the states that count it found none more than 0.03 eV lower.", "With r²SCAN, VASP also relaxed the states that are stable or nearly so in a larger supercell, of 190 atoms whose images lie 12.7 Å apart, and corrected them likewise. That changed their energies by −0.14 eV at +4, −0.01 eV at +3, −0.04 eV at +2, −0.02 eV at +1 and −0.06 eV at 0. DD-RSH-CAM wasn't run in that cell, and its energies at those charges are given the same changes. A still larger cell might move a level by up to as much again, either way. Any other charge takes the change of the nearest one that was repeated.", "As the Fermi level rises through the gap, the defect's charge goes from +4 to +3, then +2, then +1, then 0. (+4/+3) lies 0.82 eV above the valence-band top and 9.17 eV below the conduction-band bottom. (+3/+2) lies 5.55 eV above the valence-band top and 4.44 eV below the conduction-band bottom. (+2/+1) lies 7.46 eV above the valence-band top and 2.53 eV below the conduction-band bottom. (+1/0) lies 8.95 eV above the valence-band top and 1.04 eV below the conduction-band bottom. No negative state was found to be stable in the gap.", "Counting from the valence-band top, the study from r²SCAN's energies, in HSE06's gap of 8.1 eV, has (+4/+3) at 0.86 eV; (+3/+2) at 3.87 eV; (+2/+1) at 5.80 eV; (+1/0) at 7.03 eV. That puts (+4/+3) 7.25 eV, (+3/+2) 4.24 eV, (+2/+1) 2.31 eV and (+1/0) 1.08 eV below HSE06's conduction-band bottom.", "At a charge of +4, with two unpaired electrons and 93% of the atoms' spin on one Cr, it has 6 O at 1.76 to 2.07 Å, and one Al atom has moved 2.8 Å away from it. At a charge of +3, with three unpaired electrons and 92% of the atoms' spin on one Cr, it has 6 O at 1.91 to 2.05 Å, and one Al atom has moved 2.8 Å away from it. At a charge of +2, with two unpaired electrons and 90% of the atoms' spin on one Cr, it has 6 O at 1.97 Å and 2 Al at 2.24 Å. At a charge of +1, with one unpaired electron and 87% of the atoms' spin on one Cr, it has 6 O at 2.04 Å and 2 Al at 2.19 Å. At a charge of 0, it has 6 O at 2.10 Å and 2 Al at 2.14 Å.", "The defect's own relaxation in DD-RSH-CAM gained 1.49 eV at +6, 0.57 eV at +5, 0.05 eV at +4, 0.03 eV at +3, 0.03 eV at +2, 0.01 eV at +1 and 0.02 eV at 0.", "At a charge of +2 the defect can capture a hole from the valence-band top, which frees 5.55 eV. The atoms then rearrange, by 20.4 amu^½ Å in mass-weighted distance, and give 2.10 eV to phonons, so the emission peaks at 3.45 eV. Of that relaxation, 0.71 eV is the correction for the cell's size, mostly for the ions' polarisation beyond it. The motion and its forces are only those within the cell. An atom moves by 1.5 Å or more, even to the nearest copy of the final structure. Any error in DD-RSH-CAM's gap passes into these energies. One pair of parabolas doesn't describe so long a move, so the phonons' energy, the Huang–Rhys factor and the barrier can't be trusted. This isn't the light of a transition within Cr's own d or f shells, which wasn't calculated. This hybrid's light, as it's calculated here, wasn't checked against measurement. The guest has a host atom's site at a charge of +3 but not at +2, so the zero-phonon line and any relaxation energy include that rearrangement, which a capture may not bring about.", "Where Cr has a partly filled d or f shell, its levels are less sure, since its starting structures and spins come from semilocal functionals, and a hybrid too can misplace such a shell. No run was made at a negative charge, since the search stops where PBEsol shows no level of the defect's own for more electrons, so such a state isn't ruled out.", "In the study in r²SCAN, the last hole at a charge of +4 is bound hardly more deeply, if at all, than one that traps itself in the perfect crystal, which gains 0.80 eV with its self-interaction avoided. So it may belong or pass to the host, and that charge may not be stable. In our tests on oxides of Zn, Cd or main-group metals, DD-RSH-CAM's gap was usually wider than the measured one, in nine of them by 0.7 eV on average. So this gap may be too wide, and levels may lie nearer one edge or both than is given."]}, "run_times": ["HSE06 single point, with a search for lower states, in our DFT code (80 atoms): 145 s on 8 vCPUs (AMD EPYC).", "HSE06 relaxation, with a search for lower states, in our DFT code (80 atoms): 60 s on 8 vCPUs (AMD EPYC).", "HSE06 band edges of the host in our DFT code (10 atoms): 10 s on 16 vCPUs (AMD EPYC).", "HSE06 relaxation of the host's own cell in our DFT code (10 atoms): 27 s on 8 vCPUs (Intel Xeon).", "HSE06 band edges of the host in our DFT code (10 atoms): 23 s on 8 vCPUs (AMD EPYC).", "HSE06 relaxation, with a search for lower states, in our DFT code, 10 runs (81 atoms): 14 to 37 s each on one H200.", "DD-RSH-CAM single point, with a search for lower states, in our DFT code (80 atoms): 190 s on 8 vCPUs (AMD EPYC).", "DD-RSH-CAM relaxation, with a search for lower states, in our DFT code, 2 runs (80 to 81 atoms): 142 to 645 s each on 8 vCPUs (AMD EPYC, Intel Xeon).", "DD-RSH-CAM band edges of the host in our DFT code (10 atoms): 16 s on 16 vCPUs (AMD EPYC).", "DD-RSH-CAM relaxation of the host's own cell in our DFT code (10 atoms): 128 s on 8 vCPUs (Intel Xeon).", "DD-RSH-CAM band edges of the host in our DFT code (10 atoms): 110 s on 8 vCPUs (Intel Xeon).", "DD-RSH-CAM relaxation, with a search for lower states, in our DFT code, 10 runs (80 to 81 atoms): 13 to 85 s each on one H200.", "HSE06 single point, with a search for lower states, in our DFT code (81 atoms): 18 s on one H200.", "DD-RSH-CAM single point, with a search for lower states, in our DFT code (81 atoms): 20 s on one H200.", "HSE06 single point of a reference in our DFT code (2 atoms): 29 s on 8 vCPUs (AMD EPYC).", "r²SCAN single point, with a search for lower states, in our DFT code, 6 runs (80 to 81 atoms): 34 to 352 s each on 8 vCPUs (AMD EPYC, Intel Xeon).", "r²SCAN single point of a reference in our DFT code (2 atoms): 8 s on 8 vCPUs (AMD EPYC).", "G₀W₀ of the host in our DFT code (10 atoms): 29 s on 16 vCPUs (Intel Xeon).", "G₀W₀ of a doped supercell in our DFT code (81 atoms): 19 s on 16 vCPUs (AMD EPYC)."]}